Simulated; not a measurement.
{"formula": "Ag2Zn2Al3", "space_group": "C2/m", "property": "electric field gradients and quadrupole couplings", "method": {"name": "r²SCAN", "program": "dft", "known_error": "In our tests on 74 crystals, 83 quadrupole couplings of various elements lay typically 10% from the measured ones, and within 25% four times in five, though small ones can be far off."}, "notes": ["The gradients are for atoms at rest. Vzz is the tensor's principal value of largest size. A coupling is the size of eQVzz/h, for the isotope's tabulated quadrupole moment Q (Stone, IAEA, INDC(NDS)-0833, 2021). A site's number counts its element's sites in the structure's order."], "caution": "Some of these results are doubtful; see the notes after them.", "structure": {"cell": {"a": 13.517, "b": 2.961, "c": 6.386, "beta": 116.83}, "sites": [["Ag", "4i", 0.1457, 0, 0.4724], ["Zn", "4i", 0.4403, 0, 0.2693], ["Al", "2a", 0, 0, 0], ["Al", "4i", 0.2175, 0, 0.1353]], "relaxed_in": "r²SCAN", "starting_structure": "a calculated one from the Alexandria database"}, "values": {"sites": {"Ag": {"Vzz_1e21_V_per_m2": 1.89, "asymmetry": 0.17}, "Zn": {"Vzz_1e21_V_per_m2": -2.68, "asymmetry": 0.83, "isotope": "67Zn", "quadrupole_coupling_size_MHz": 7.9, "highest_NQR_line_MHz": 2.15}, "Al1": {"Vzz_1e21_V_per_m2": 1.37, "asymmetry": 0.58, "Vzz_axis": "along b (towards a neighbouring Al)", "isotope": "27Al", "quadrupole_coupling_size_MHz": 4.86, "highest_NQR_line_MHz": 1.38}, "Al2": {"Vzz_1e21_V_per_m2": -1.52, "asymmetry": 0.45, "Vzz_axis": "at 41° to its shortest bond (to Al)", "isotope": "27Al", "quadrupole_coupling_size_MHz": 5.37, "highest_NQR_line_MHz": 1.55}}}, "ground_state": {"method": "r²SCAN", "program": "dft", "energy_above_hull_meV_per_atom": 64, "magnetic_order": "none"}, "notes_on_the_results": {"notes": ["By Löwdin's projections, Al1's p orbital along the axis of Vzz holds 0.81 electrons, and the two across it 0.98 each on average; Al2's p orbital along the axis of Vzz holds 0.85 electrons, and the two across it 0.84 each on average. These counts move charge from anions to cations, so they compare only between sites with like neighbours, and to about 0.03 electron. In our tests an imbalance of under 0.2 electron followed the gradient poorly.", "At Ag and Zn, a coarser mesh of k-points may change the gradient by up to a quarter, or by 0.04 × 10²¹ V/m² where it is small.", "Where the asymmetry is near 1, Vzz's sign and axis say little."]}, "run_times": {"this_property": ["r²SCAN single point with electric field gradients, 2 runs (7 atoms): 11 s (1,728 k-points) and 23 s (3,600 k-points) on 16 vCPUs (AMD EPYC).", "r²SCAN single point (7 atoms, 864 k-points): 8 s on 16 vCPUs (AMD EPYC).", "Together these used 11 vCPU-minutes."]}}